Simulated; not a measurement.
{"material": "amorphous SiO₂/largely crystalline HfO₂ with an oxide layer of Po", "family": "dipole layers between amorphous silica and largely crystalline hafnia", "design": {"dopant": "Po", "codopant": null, "share": 50}, "added_cations_1e14_per_cm2": {"Po": 7.26}, "method": "Learned potentials made this structure. NEP89 quenched the two films, and PET-MAD relaxed them, and then, with every mass set to 25 u, melted the middle of the stack at 5000 K, held it at 3200 K for 4.5 ps, cooled it to 1400 K in 9 ps and then to 100 K, and relaxed it. r²SCAN at 500 eV (PAW, Γ point, dipole correction) then relaxed it for up to 12 steps, towards 0.12 eV/Å. Atoms tagged 0 stayed where the potentials put them, and those tagged 2 moved as one body. The undoped stacks' and crystalline oxides' values were calculated beforehand in the DFT code, with the same PAW files. A threshold shift is the vacuum step of a blank, which is the same stack with a layer of HfO₂, less this stack's.", "check_against_measurements": "This method missed its check: for six elements, differences between mean shifts were 0.32 V off, where 0.25 was allowed and predicting no change gives 0.44. That supports a large change's direction, and not its size. The other quantities are unchecked. No measured shift was compared for Po.", "limits": "There is no silicon channel, gate metal or fixed charge, and the layer was put at the interface by hand. The potentials have no explicit long-range electrostatics. PET-MAD's energies favour large dipoles more than r²SCAN's do, so it probably exaggerates differences between layers. The slab's free faces can set its gap. The melt's height is fixed by an assumed volume for each oxide, which the added thickness mostly repeats.", "note": "This is one small glass. Its step scatters from glass to glass by 0.6 to 1.2 V, depending on the layer, so only the mean of many is a prediction. A state's shares are as the DFT code divides it among the atoms, and another division would give other shares.", "zero_of_the_shifts": "The blank only adds HfO₂ to HfO₂, which should shift nothing, yet its vacuum step lies 0.26 ± 0.05 V from that of the stack with no layer, for an unknown cause. So the zero of these shifts is unsure by about that much, and those from the blank were mostly more negative than the measured ones.", "threshold_shift_of_all_cells_V": {"mean": -0.785, "standard_error": 0.059, "cells": 126, "mean_from_the_stack_with_no_layer": -0.517}, "r2SCAN": {"vacuum_step_hafnia_less_silica_eV": -0.993, "slab_gap_eV": 3.307, "highest_filled_state_shares": {"O": 0.97, "Si": 0.0, "Hf": 0.02, "Po": 0.01}, "lowest_empty_state_shares": {"O": 0.46, "Si": 0.02, "Hf": 0.03, "Po": 0.48}, "threshold_shift_V": -0.237, "largest_force_left_eV_per_angstrom": 0.103, "dopants": {"Po": {"effective_coordination_number": 3.6, "oxygen_bond_angstrom": 2.077, "share_of_its_oxygens_on_Si": 0.45, "share_of_its_oxygens_on_Hf": 0.52}}, "Si_O_Si_bridges": 39, "oxygens_on_one_Si": 18, "O_O_bonds": 0}, "structure_from_the_learned_potentials": {"cell_angstrom": [10.5, 10.5, 30.0], "elements": "O Si O O Si Si O O O O O Si O Si O Si O O Si O O O O Si Si O Si O Si O Si O O O Si Si O O Si O O O Si O Si O Si Si Si O O O Si Si O O O Si O O O O O O O Si O O O O O O O O O Hf Hf O O O O O O O O Hf O O O O O O O Hf O O O O O O Hf Hf O O O O Hf O Hf Hf O O O Hf Hf O O O O Hf O O O Hf O Hf O O O Hf Hf Hf O Hf O Hf O Hf Hf Hf Hf O O Hf Po O O O Po Po O O O Po O O O O Po O Po O O Po O O O Po", "tags": "100000110010011000101101101111001010101110010001001100001110001000001010212211122222122112221212211112211111122111121221112122222222221111221111111111111111111111111111", "positions_angstrom": [[8.659, 9.787, 9.865], [5.124, 1.172, 6.399], [5.323, 3.706, 8.737], [8.865, 1.651, 6.102], [7.66, 2.62, 6.62], [10.136, 1.412, 7.072], [2.624, 7.387, 16.617], [1.765, 9.206, 10.657], [8.237, 4.099, 6.368], [4.528, 6.225, 8.743], [10.148, 6.006, 12.617], [8.641, 9.618, 8.228], [7.549, 8.554, 5.377], [4.508, 1.487, 11.378], [5.828, 1.922, 10.506], [0.167, 6.698, 8.763], [8.772, 8.165, 7.526], [3.753, 8.69, 9.204], [2.825, 9.924, 9.606], [9.89, 0.076, 7.95], [1.903, 4.624, 12.496], [3.696, 0.396, 10.545], [0.75, 8.021, 7.966], [0.598, 4.979, 13.422], [9.169, 6.542, 11.458], [2.434, 0.303, 8.262], [7.68, 6.66, 15.002], [7.207, 4.244, 17.459], [2.366, 3.776, 11.213], [3.273, 4.539, 10.136], [5.025, 7.752, 8.787], [9.002, 6.321, 5.558], [9.924, 10.323, 12.191], [10.246, 2.674, 8.1], [9.571, 0.355, 10.698], [6.013, 2.256, 8.933], [7.24, 9.736, 16.532], [3.163, 4.462, 7.339], [10.465, 2.363, 9.726], [4.065, 2.003, 16.391], [8.435, 5.201, 14.974], [3.552, 1.296, 6.018], [1.809, 5.321, 7.037], [5.003, 9.822, 14.828], [9.44, 5.14, 6.586], [1.423, 5.681, 8.59], [2.34, 0.419, 6.652], [1.833, 1.387, 20.008], [8.935, 7.883, 5.918], [7.305, 10.165, 7.504], [10.156, 7.017, 10.241], [8.511, 1.928, 15.016], [4.047, 4.688, 8.731], [1.264, 8.144, 6.417], [5.156, 1.198, 8.036], [0.493, 4.634, 6.317], [6.259, 7.932, 9.804], [5.691, 10.013, 13.39], [0.546, 0.85, 10.069], [9.471, 5.82, 8.064], [0.996, 1.225, 6.247], [10.416, 8.448, 5.514], [4.513, 5.218, 16.588], [2.024, 6.709, 6.171], [6.22, 2.295, 5.908], [6.49, 9.203, 6.456], [7.465, 2.416, 8.224], [5.609, 8.139, 7.311], [7.984, 5.474, 11.153], [2.268, 9.375, 6.13], [0.978, 3.379, 10.43], [5.518, 10.246, 5.721], [4.463, 4.996, 24.573], [10.213, 3.057, 18.544], [6.947, 10.245, 22.806], [8.422, 3.245, 24.192], [10.353, 6.67, 19.482], [10.463, 5.807, 17.505], [6.202, 3.441, 14.799], [1.698, 3.242, 22.807], [4.465, 8.494, 24.57], [6.944, 3.246, 22.81], [9.67, 3.254, 22.605], [4.466, 1.495, 24.57], [5.068, 0.889, 12.757], [5.832, 4.996, 23.1], [4.423, 10.247, 22.613], [0.547, 1.805, 20.912], [3.366, 2.593, 11.732], [1.698, 6.742, 22.809], [2.023, 1.49, 24.62], [9.717, 1.497, 24.559], [8.752, 0.571, 19.734], [0.584, 4.992, 23.092], [6.434, 9.883, 19.174], [7.277, 8.496, 24.621], [2.022, 4.99, 24.622], [1.725, 3.446, 16.483], [5.749, 1.346, 20.89], [3.144, 1.195, 20.938], [2.611, 9.043, 18.088], [0.587, 8.491, 23.09], [4.419, 6.747, 22.614], [3.255, 5.191, 20.22], [5.664, 4.951, 21.007], [3.384, 8.396, 19.888], [6.932, 4.804, 19.295], [2.777, 10.268, 16.482], [4.618, 10.124, 20.451], [0.588, 1.491, 23.089], [7.278, 1.494, 24.62], [1.156, 5.662, 14.791], [10.262, 3.625, 13.802], [6.944, 1.48, 19.245], [4.965, 0.178, 16.663], [2.023, 8.493, 24.62], [8.635, 7.996, 18.958], [6.946, 6.745, 22.81], [1.7, 10.243, 22.804], [2.202, 1.621, 17.211], [2.447, 2.648, 19.114], [1.533, 0.262, 18.877], [9.716, 4.997, 24.566], [9.798, 3.525, 20.361], [9.718, 8.494, 24.561], [8.423, 6.743, 24.194], [4.418, 3.25, 22.615], [9.67, 6.746, 22.605], [7.276, 4.995, 24.623], [3.168, 3.241, 24.199], [8.424, 10.244, 24.19], [5.835, 1.494, 23.098], [9.673, 10.246, 22.605], [3.17, 10.241, 24.196], [8.78, 5.409, 19.712], [5.559, 3.461, 16.647], [5.972, 6.674, 19.046], [4.492, 6.732, 20.498], [3.17, 6.741, 24.199], [5.836, 8.496, 23.098], [6.844, 8.246, 18.005], [0.038, 8.419, 20.807], [0.871, 8.054, 18.26], [3.999, 3.392, 20.433], [7.986, 3.498, 13.787], [9.052, 1.947, 10.531], [1.233, 8.487, 13.639], [7.825, 3.083, 20.108], [8.612, 10.208, 15.103], [10.235, 3.309, 16.496], [5.63, 8.452, 21.098], [6.39, 1.552, 17.313], [5.434, 8.79, 12.392], [6.35, 6.983, 11.692], [8.796, 7.846, 15.038], [0.477, 5.124, 20.825], [7.3, 10.302, 13.587], [8.208, 7.8, 11.951], [1.501, 10.031, 12.562], [4.1, 0.177, 18.57], [4.537, 7.008, 15.728], [4.792, 8.491, 17.282], [6.507, 6.621, 13.9], [8.665, 9.317, 20.696], [5.33, 3.288, 18.976], [6.758, 6.94, 16.365], [0.301, 1.313, 16.443], [0.589, 7.157, 16.105]]}, "structure_after_r2SCAN": {"cell_angstrom": [10.5, 10.5, 30.0], "elements": "O Si O O Si Si O O O O O Si O Si O Si O O Si O O O O Si Si O Si O Si O Si O O O Si Si O O Si O O O Si O Si O Si Si Si O O O Si Si O O O Si O O O O O O O Si O O O O O O O O O Hf Hf O O O O O O O O Hf O O O O O O O Hf O O O O O O Hf Hf O O O O Hf O Hf Hf O O O Hf Hf O O O O Hf O O O Hf O Hf O O O Hf Hf Hf O Hf O Hf O Hf Hf Hf Hf O O Hf Po O O O Po Po O O O Po O O O O Po O Po O O Po O O O Po", "tags": "100000110010011000101101101111001010101110010001001100001110001000001010212211122222122112221212211112211111122111121221112122222222221111221111111111111111111111111111", "positions_angstrom": [[8.657, 9.8, 9.868], [5.124, 1.172, 6.399], [5.323, 3.706, 8.737], [8.865, 1.651, 6.102], [7.66, 2.62, 6.62], [10.136, 1.412, 7.072], [2.743, 7.347, 16.516], [1.757, 9.198, 10.652], [8.237, 4.099, 6.368], [4.528, 6.225, 8.743], [10.279, 6.147, 12.619], [8.641, 9.618, 8.228], [7.549, 8.554, 5.377], [4.49, 1.478, 11.371], [5.813, 1.915, 10.506], [0.167, 6.698, 8.763], [8.772, 8.165, 7.526], [3.753, 8.69, 9.204], [2.816, 9.916, 9.593], [9.89, 0.076, 7.95], [1.984, 4.698, 12.449], [3.654, 0.404, 10.544], [0.75, 8.021, 7.966], [0.672, 5.032, 13.372], [9.22, 6.548, 11.478], [2.434, 0.303, 8.262], [7.782, 6.695, 14.89], [7.365, 4.189, 17.29], [2.371, 3.774, 11.202], [3.273, 4.517, 10.118], [5.025, 7.752, 8.787], [9.002, 6.321, 5.558], [9.95, 10.356, 12.206], [10.246, 2.674, 8.1], [9.564, 0.366, 10.704], [6.013, 2.256, 8.933], [7.332, 9.718, 16.391], [3.163, 4.462, 7.339], [10.457, 2.368, 9.728], [4.202, 1.963, 16.243], [8.544, 5.244, 14.806], [3.552, 1.296, 6.018], [1.809, 5.321, 7.037], [5.086, 9.702, 14.753], [9.44, 5.14, 6.586], [1.423, 5.681, 8.59], [2.34, 0.419, 6.652], [2.004, 1.364, 19.856], [8.935, 7.883, 5.918], [7.305, 10.165, 7.504], [10.161, 7.024, 10.23], [8.569, 1.925, 14.831], [4.047, 4.688, 8.731], [1.264, 8.144, 6.417], [5.156, 1.198, 8.036], [0.493, 4.634, 6.317], [6.281, 7.914, 9.772], [5.705, 9.964, 13.301], [0.537, 0.856, 10.063], [9.471, 5.82, 8.064], [0.996, 1.225, 6.247], [10.416, 8.448, 5.514], [4.665, 5.207, 16.552], [2.024, 6.709, 6.171], [6.22, 2.295, 5.908], [6.49, 9.203, 6.456], [7.465, 2.416, 8.224], [5.609, 8.139, 7.311], [8.08, 5.412, 11.291], [2.268, 9.375, 6.13], [0.965, 3.378, 10.454], [5.518, 10.246, 5.721], [4.639, 4.952, 24.417], [10.381, 3.011, 18.382], [7.123, 10.201, 22.65], [8.598, 3.202, 24.036], [10.476, 6.632, 19.386], [10.578, 5.787, 17.409], [6.282, 3.53, 14.607], [1.873, 3.198, 22.651], [4.641, 8.45, 24.414], [7.12, 3.202, 22.654], [9.846, 3.21, 22.449], [4.641, 1.451, 24.414], [5.015, 0.842, 12.743], [6.008, 4.952, 22.944], [4.598, 10.203, 22.457], [0.714, 1.774, 20.755], [3.352, 2.586, 11.737], [1.873, 6.698, 22.653], [2.199, 1.446, 24.464], [9.893, 1.454, 24.403], [8.909, 0.543, 19.564], [0.76, 4.949, 22.936], [6.569, 9.879, 19.005], [7.453, 8.453, 24.465], [2.198, 4.946, 24.466], [1.864, 3.437, 16.312], [5.921, 1.312, 20.735], [3.307, 1.167, 20.795], [2.73, 9.012, 17.983], [0.763, 8.447, 22.934], [4.595, 6.704, 22.458], [3.43, 5.145, 20.071], [5.834, 4.903, 20.844], [3.556, 8.362, 19.759], [7.089, 4.758, 19.13], [2.894, 10.228, 16.366], [4.78, 10.085, 20.315], [0.763, 1.448, 22.933], [7.454, 1.45, 24.464], [1.24, 5.644, 14.76], [10.333, 3.664, 13.641], [7.093, 1.46, 19.08], [5.104, 0.138, 16.565], [2.199, 8.45, 24.464], [8.763, 7.969, 18.851], [7.122, 6.701, 22.654], [1.876, 10.199, 22.648], [2.325, 1.604, 17.041], [2.616, 2.612, 18.952], [1.673, 0.237, 18.738], [9.892, 4.954, 24.41], [9.957, 3.476, 20.215], [9.893, 8.45, 24.405], [8.599, 6.7, 24.038], [4.593, 3.207, 22.459], [9.846, 6.702, 22.449], [7.451, 4.951, 24.467], [3.344, 3.197, 24.043], [8.6, 10.2, 24.034], [6.01, 1.451, 22.942], [9.849, 10.202, 22.449], [3.346, 10.198, 24.04], [8.92, 5.365, 19.595], [5.698, 3.43, 16.486], [6.127, 6.625, 18.901], [4.658, 6.684, 20.358], [3.345, 6.697, 24.043], [6.011, 8.452, 22.942], [6.981, 8.212, 17.912], [0.201, 8.388, 20.672], [0.992, 8.029, 18.148], [4.178, 3.351, 20.295], [8.09, 3.534, 13.648], [9.047, 1.96, 10.543], [1.302, 8.584, 13.66], [7.99, 3.04, 19.937], [8.643, 10.206, 14.929], [10.383, 3.292, 16.368], [5.831, 8.416, 20.927], [6.54, 1.534, 17.134], [5.418, 8.764, 12.277], [6.404, 7.008, 11.66], [8.886, 7.896, 14.89], [0.641, 5.075, 20.66], [7.315, 10.272, 13.43], [8.242, 7.83, 11.875], [1.517, 10.069, 12.504], [4.235, 0.148, 18.437], [4.663, 6.973, 15.677], [4.919, 8.44, 17.19], [6.558, 6.703, 13.829], [8.858, 9.321, 20.557], [5.503, 3.231, 18.824], [6.908, 6.926, 16.276], [0.424, 1.299, 16.235], [0.713, 7.154, 16.046]]}, "run_times": ["melt and quench of 2 cells with the learned potential PET-MAD, 64 runs (168 atoms): 2,073 to 5,626 s each on 4 vCPUs (AMD EPYC, Intel Xeon).", "r²SCAN relaxation, 128 runs (168 atoms): 518 to 2,267 s each on 16 vCPUs (AMD EPYC, Intel Xeon).", "HSE06 single point, 4 runs (168 atoms): 678 to 897 s each on 16 vCPUs (AMD EPYC)."]}